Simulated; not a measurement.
{"formula": "MgZrPd4Zn2", "space_group": "P4/mmm", "property": "orbital make-up of the electronic states", "method": {"name": "r²SCAN, with Löwdin's projections of the states", "program": "our DFT code", "known_error": "In our tests on 61 crystals, our DFT code and VASP agreed within 0.05 eV on a centre and 1 point on a share nine times in ten, but another choice of orbitals often changes a share by 10 to 60% of itself, and typically moves a centre by 0.1 eV, or by 0.3 for an early metal's d and 0.7 for a metal's p."}, "notes": ["Our DFT code projects the states on free atoms' orbitals, made orthogonal by Löwdin's method, and our own script averages over energy, so counts and shares are approximate.", "A shell's centre is the mean energy of the middle 80% of its filled states, over all its element's atoms, and its marks are the means around their 10% and 90% points. Its count includes its share of the bonds, so a formally empty shell has one too.", "In our tests against measurement (in arXiv:1505.05245 and arXiv:2007.11150), r²SCAN put the d states of Zn and Cd 1.6 to 3.2 eV too high.", "Energies are from the Fermi level, and states are counted down to −12 eV, or −17 for Zr 4d and Zn 3d. A shell may have gaps between its marks, so its centre is a mean and needn't be a level. Weight in a distant band can pull a mark far out, and the centre too.", "Densities of states are of both spins, and are converged to about 5%, except beside narrow peaks and in dips. Those at the Fermi level are averaged over about 0.1 eV, so beside a steep edge they take in its tail."], "caution": "Some of these results are doubtful; see the notes after them.", "values": {"filled_shells": {"Zr 4d": {"electrons_per_atom": 3.1, "centre_eV": -3.02, "lower_mark_eV": -5.8, "upper_mark_eV": -0.3}, "Pd 4d": {"electrons_per_atom": 9.4, "centre_eV": -3.55, "lower_mark_eV": -5.0, "upper_mark_eV": -2.3}, "Zn 3d": {"electrons_per_atom": 10.0, "centre_eV": -7.42, "lower_mark_eV": -7.6, "upper_mark_eV": -6.9}}, "states_at_the_fermi_level_per_eV_per_atom": 0.43, "mean_states_per_eV_per_atom_in_ranges_from_the_fermi_level": {"−1.5 to 0 eV": 0.33, "−0.3 to 0 eV": 0.41, "0 to 0.3 eV": 0.43, "0 to 1.5 eV": 0.45}, "shares_at_the_fermi_level_percent": {"Zr 4d": 32, "Pd 4d": 22, "the rest": 46}, "states_at_the_fermi_level_per_eV_per_atom_of_its_element": {"Zr 4d": 1.1, "Pd 4d": 0.19, "Zn 3d": 0.007}}, "structure": {"cell": {"a": 4.57, "c": 5.95}, "sites": [["Mg", "1a", 0, 0, 0], ["Zr", "1d", 0.5, 0.5, 0.5], ["Pd", "4i", 0, 0.5, 0.2426], ["Zn", "1b", 0, 0, 0.5], ["Zn", "1c", 0.5, 0.5, 0]], "relaxed_in": "r²SCAN", "starting_structure": "a calculated one from the Open Quantum Materials Database"}, "ground_state": {"method": "r²SCAN", "program": "our DFT code", "energy_above_hull_meV_per_atom": 25, "magnetic_order": "none"}, "notes_on_the_results": {"notes": ["Within 1.5 eV of the Fermi level the density of states, per eV and atom and averaged over about 0.1 eV, is highest (0.66) at +0.65 eV. It stays above half of that from −0.93 to +1.43 eV. Within 1.5 eV of the Fermi level it is lowest (0.19) at −1.20 eV.", "The rest of the states lies in shells that aren't named, such as most elements' outer s, or in no orbital, as between the atoms. At the Fermi level it is so large that the named shells are a poor description. Most metals' empty p shells aren't projected on, so their neighbours' counts and shares take in part of that weight."]}, "run_times": {"this_property": ["Our DFT code, r²SCAN single point with density of states (8 atoms, 384 k-points, 2,475-point k-mesh for the density of states): 15 s on 16 vCPUs (AMD EPYC)."]}}